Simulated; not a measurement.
{"formula": "La2ScRh3As4", "space_group": "P-4m2", "property": "electric field gradients and quadrupole couplings", "method": {"name": "r²SCAN", "program": "dft", "known_error": "In our tests on 74 crystals, 83 quadrupole couplings of various elements lay typically 10% from the measured ones, and within 25% four times in five, though small ones can be far off."}, "notes": ["The gradients are for atoms at rest. Vzz is the tensor's principal value of largest size. A coupling is the size of eQVzz/h, for the isotope's tabulated quadrupole moment Q (Stone, IAEA, INDC(NDS)-0833, 2021). A site's number counts its element's sites in the structure's order."], "caution": "Some of these results are doubtful; see the notes after them.", "values": {"sites": {"La": {"Vzz_1e21_V_per_m2": -0.47, "asymmetry": 0.6, "isotope": "139La", "quadrupole_coupling_size_MHz": 2.34, "highest_NQR_line_MHz": 0.482}, "Sc": {"Vzz_1e21_V_per_m2": 1.44, "asymmetry": 0.0, "isotope": "45Sc", "quadrupole_coupling_size_MHz": 7.67, "highest_NQR_line_MHz": 1.64}, "Rh1": {"Vzz_1e21_V_per_m2": 1.55, "asymmetry": 0.0}, "Rh2": {"Vzz_1e21_V_per_m2": -4.66, "asymmetry": 0.26}, "As1": {"Vzz_1e21_V_per_m2": -9.21, "asymmetry": 0.0, "Vzz_axis": "along c", "isotope": "75As", "quadrupole_coupling_size_MHz": 69.3, "highest_NQR_line_MHz": 34.6}, "As2": {"Vzz_1e21_V_per_m2": -9.96, "asymmetry": 0.0, "Vzz_axis": "along c", "isotope": "75As", "quadrupole_coupling_size_MHz": 74.9, "highest_NQR_line_MHz": 37.5}, "As3": {"Vzz_1e21_V_per_m2": -9.34, "asymmetry": 0.55, "Vzz_axis": "at right angles to c", "isotope": "75As", "quadrupole_coupling_size_MHz": 70.2, "highest_NQR_line_MHz": 36.8}}}, "structure": {"cell": {"a": 4.339, "c": 10.478}, "sites": [["La", "2g", 0, 0.5, 0.2713], ["Sc", "1a", 0, 0, 0], ["Rh", "1b", 0.5, 0.5, 0], ["Rh", "2g", 0, 0.5, 0.6095], ["As", "1c", 0.5, 0.5, 0.5], ["As", "1d", 0, 0, 0.5], ["As", "2g", 0, 0.5, 0.8513]], "relaxed_in": "r²SCAN", "starting_structure": "a calculated one from the Alexandria database"}, "ground_state": {"method": "r²SCAN", "program": "dft", "energy_above_hull_meV_per_atom": 105, "magnetic_order": "none"}, "notes_on_the_results": {"notes": ["By Löwdin's projections, As1's p orbital along the axis of Vzz holds 1.27 electrons, and the two across it 1.10 each on average; As2's p orbital along the axis of Vzz holds 1.27 electrons, and the two across it 1.10 each on average; As3's p orbital along the axis of Vzz holds 1.36 electrons, and the two across it 1.26 each on average. These counts move charge from anions to cations, so they compare only between sites with like neighbours, and to about 0.03 electron. In our tests an imbalance of under 0.2 electron followed the gradient poorly.", "At La, Sc, Rh1 and Rh2, a coarser mesh of k-points may change the gradient by up to a quarter, or by 0.04 × 10²¹ V/m² where it is small."]}, "run_times": {"this_property": ["r²SCAN single point with electric field gradients, 2 runs (10 atoms): 17 s (968 k-points) and 30 s (1,960 k-points) on 16 vCPUs (AMD EPYC).", "r²SCAN single point (10 atoms, 432 k-points): 46 s on 4 vCPUs (AMD EPYC).", "Together these used 16 vCPU-minutes."]}}